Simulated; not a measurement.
{"molecule": "Pd(PF3)2", "what": "The cross section and rate for the ionisation of bis(trifluorophosphine)palladium by electrons, with its polarisability, in the gas", "formula": "F6P2Pd", "ligands": {"PF3": "trifluorophosphine"}, "about": "Each species is calculated as one molecule in vacuum, in its lowest form found. Molecules are chosen to fill series, and some have never been made.", "series": ["The ions of M(PF3)2, in the gas", "The ions of Pd(PF3)ₙ, in the gas"], "method": {"structure": "The lowest form found of the neutral, a singlet, from starts that the learned potential OrbMol-v2 proposed. It was relaxed in ωB97X-D3(BJ), in PySCF.", "cross_section": "The binary-encounter-Bethe (BEB) model of Kim and Rudd (Phys. Rev. A 50, 3954), a formula with no fitted constant, on the binding and kinetic energies of Hartree–Fock orbitals from PySCF 2.15.1. Those are in def2-TZVP. The level with the largest share (98%) of the orbital that ωB97X-D3(BJ)'s ion lacks is moved to ωB97M-V's vertical ionisation energy, as is any that lies above that, and the others keep Hartree–Fock's energies, which are often too deep. The rates depend strongly on those levels, so they're rougher than the peak. It's the total over all the ions that a collision gives, but leaves out excitation followed by autoionisation. Orbitals of like energies are listed together. Atoms beyond Ne have that basis uncontracted, and SBKJC core potentials, after Huo and Kim (Chem. Phys. Lett. 319, 576). Ionisation from those cores is left out.", "on_G₀W₀'s_levels": "The same sum, on ωB97X-D3(BJ)'s orbitals in that basis, with their binding energies from PySCF's G₀W₀ (density-fitted, by analytic continuation), and with no level moved. Each estimates a band of the photoelectron spectrum, without spin–orbit coupling, though beyond about 20 eV a real band often breaks up into satellites. Levels that DFT puts deeper than 40 eV only keep DFT's energies, and are marked so. A level's make-up is Löwdin's, in the free atoms' orbitals.", "dipole_and_polarisability": "ωB97M-V without its VV10 term, in PySCF, with all electrons in x2c-TZVPPall and diffuse functions. The polarisability is the electronic part alone, from the dipole in small static fields."}, "checks_against_measurements": ["On 1 measured peak cross section of a transition metal's compound, BEB on Hartree–Fock's levels is off by 0.30 Å² (2.0%), but that is too few to judge. BEB on G₀W₀'s levels is off by 9.7%.", "The rates, and the cross sections away from the peak, aren't checked.", "On 23 measured first photoelectron bands of transition metals' compounds (mostly closed shells), G₀W₀ is off by a mean of 0.25 eV (2.6%) and at most 0.7 eV, which passes the limit of 5% that was set beforehand. Their deeper levels aren't checked.", "On 16 measured polarisabilities (of hydrides, halides, three metallocenes and OsO4), ωB97M-V is off by a mean of 0.31 Å³ (3.6%), which passes the limit of 6% that was set beforehand, as do its trends. It had no case like this one, so this counts as unchecked."], "vertical_ionisation_energy_eV": {"ωB97M-V": 9.2, "PBE0-D3(BJ)": 9.2, "r²SCAN-D4": 9.23, "B2GP-PLYP-D3(BJ)": 9.51}, "Hartree–Fock_orbitals_[binding_eV,kinetic_eV,electrons]": [[9.9, 60.6, 2, "moved to the ionisation energy"], [10.6, 63.7, 2], [11.6, 80.6, 4], [12.0, 75.5, 2], [14.4, 55.9, 2], [16.1, 55.3, 2], [18.4, 90.8, 4], [18.8, 88.5, 8], [20.0, 81.7, 8], [21.3, 68.0, 4], [21.9, 75.2, 8], [25.4, 63.1, 4], [44.8, 104.7, 8], [46.3, 92.7, 4], [68.3, 70.0, 6], [107.6, 44.5, 2], [717.0, 1013.4, 12]], "BEB_cross_section_Å²": {"10 eV": 0.0831, "12 eV": 0.437, "15 eV": 1.43, "20 eV": 3.21, "30 eV": 7.58, "50 eV": 12.4, "70 eV": 14.3, "100 eV": 15.2, "200 eV": 13.7, "500 eV": 8.97, "1000 eV": 5.69}, "its_peak": {"eV": 106, "Å²": 15.2}, "BEB_rate_coefficient_for_Maxwellian_electrons_m³_per_s": {"kT = 2 eV": {"value": 2.5e-16, "with_the_methods'_highest_and_lowest_ionisation_energies": [2.2e-16, 2.5e-16]}, "kT = 3 eV": {"value": 2e-15, "with_the_methods'_highest_and_lowest_ionisation_energies": [1.9e-15, 2e-15]}, "kT = 5 eV": {"value": 1.3e-14, "with_the_methods'_highest_and_lowest_ionisation_energies": [1.3e-14, 1.3e-14]}, "kT = 10 eV": {"value": 7.7e-14, "with_the_methods'_highest_and_lowest_ionisation_energies": [7.6e-14, 7.7e-14]}}, "on_G₀W₀'s_levels": {"G₀W₀_levels_[binding_eV,kinetic_eV,electrons,make-up]": [[9.1, 62.8, 2, "60% Pd 4d"], [9.6, 66.1, 2, "59% Pd 4d"], [9.8, 79.7, 4, "98% Pd 4d"], [10.4, 75.4, 2, "93% Pd 4d"], [13.0, 61.6, 2, "31% Pd 4d, 31% F 2p"], [14.4, 63.3, 2, "42% F 2p, 29% Pd 4d"], [15.9, 93.0, 4, "100% F 2p"], [16.4, 89.0, 8, "97% F 2p"], [17.5, 81.9, 8, "98% F 2p"], [18.7, 62.4, 4, "72% F 2p"], [19.5, 75.9, 8, "83% F 2p"], [22.7, 63.0, 4, "57% F 2p, 24% P 3s"], [38.4, 105.4, 8, "88% F 2s"], [39.8, 90.2, 4, "74% F 2s"], [60.2, 70.6, 6, "100% Pd 4p", "DFT's"], [95.4, 45.3, 2, "98% Pd 4s", "DFT's"], [675.1, 1012.8, 12, "100% F 1s", "DFT's"]], "BEB_cross_section_Å²": {"10 eV": 0.162, "12 eV": 0.977, "15 eV": 2.28, "20 eV": 4.97, "30 eV": 10.3, "50 eV": 15.7, "70 eV": 17.7, "100 eV": 18.4, "200 eV": 16.3, "500 eV": 10.5, "1000 eV": 6.61}, "its_peak": {"eV": 100, "Å²": 18.4}, "BEB_rate_coefficient_for_Maxwellian_electrons_m³_per_s": {"kT = 2 eV": 4.5e-16, "kT = 3 eV": 3.2e-15, "kT = 5 eV": 2e-14, "kT = 10 eV": 1.1e-13}, "agreement": "Its first level, at 9.09 eV, is 1% below ωB97M-V's vertical ionisation energy without its spin–orbit shift. Its peak is 21% above that on Hartree–Fock's levels, and its rate at kT = 3 eV is 65% above theirs."}, "in_ωB97M-V": {"dipole_moment_D": 1.25, "mean_polarisability_Å³": 12.2}, "atoms_in_ωB97X-D3(BJ)_Å": "Pd 0.000 0.000 0.000; F 1.314 1.340 -2.706; P 1.216 1.450 -1.147; F 0.745 2.938 -1.063; F 2.735 1.691 -0.844; F -2.980 -1.218 0.794; P -1.866 -0.184 1.175; F -1.817 -0.464 2.715; F -2.766 1.094 1.217", "run_times": ["ωB97X-D3(BJ) relaxations of a neutral species, with its vibrations, and its single points in four functionals and with spin–orbit coupling, and its ions at that structure, its Hartree–Fock orbitals and its dipole in small fields, in PySCF (9 atoms): 1,265 s on 8 vCPUs (AMD EPYC).", "ωB97X-D3(BJ) single points of a neutral and its cation, with the neutral's Hartree–Fock orbitals and G0W0 levels, in PySCF (9 atoms): 164 s on 8 vCPUs (AMD EPYC)."]}